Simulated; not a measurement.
{"formula": "Sr8Ga2Sn", "space_group": "C2/m", "property": "orbital make-up of the electronic states", "method": {"name": "r²SCAN, with Löwdin's projections of the states", "program": "our DFT code", "known_error": "In our tests on 61 crystals, our DFT code and VASP agreed within 0.05 eV on a centre and 1 point on a share nine times in ten, but another choice of orbitals often changes a share by 10 to 60% of itself, and typically moves a centre by 0.1 eV, or by 0.3 for an early metal's d and 0.7 for a metal's p."}, "notes": ["Our DFT code projects the states on free atoms' orbitals, made orthogonal by Löwdin's method, and our own script averages over energy, so counts and shares are approximate.", "A shell's centre is the mean energy of the middle 80% of its filled states, over all its element's atoms, and its marks are the means around their 10% and 90% points. Its count includes its share of the bonds, so a formally empty shell has one too.", "Energies are from the Fermi level, and states are counted down to −17 eV. A shell may have gaps between its marks, so its centre is a mean and needn't be a level. Weight in a distant band can pull a mark far out, and the centre too.", "Densities of states are of both spins, and are converged to about 5%, except beside narrow peaks and in dips. Those at the Fermi level are averaged over about 0.1 eV, so beside a steep edge they take in its tail.", "The rest of the states lies in shells that aren't named, such as most elements' outer s, or in no orbital, as between the atoms. Most metals' empty p shells aren't projected on, so their neighbours' counts and shares take in part of that weight.", "The empty d shell of Sr is projected on for the shares, and not for the counts.", "The d shell of Sr is wide enough to take in part of the neighbours' states, so its weight at the Fermi level can be too high.", "These states are calculated without spin–orbit coupling, which would split Sn 5p."], "caution": "The crystal's structure or ground state is in some doubt; see the notes after the results.", "structure": {"cell": {"a": 20.242, "b": 5.641, "c": 7.967, "beta": 108.71}, "sites": [["Sr", "4i", 0.0965, 0, 0.4511], ["Sr", "4i", 0.1717, 0, 0.9668], ["Sr", "4i", 0.295, 0, 0.6807], ["Sr", "4i", 0.4658, 0, 0.209], ["Ga", "4i", 0.3175, 0, 0.2991], ["Sn", "2a", 0, 0, 0]], "relaxed_in": "r²SCAN", "starting_structure": "a calculated one from the Alexandria database"}, "values": {"filled_shells": {"Ga 4s": {"electrons_per_atom": 1.7, "centre_eV": -5.68, "lower_mark_eV": -5.9, "upper_mark_eV": -4.0}, "Ga 4p": {"electrons_per_atom": 3.7, "centre_eV": -1.0, "lower_mark_eV": -2.1, "upper_mark_eV": -0.5}, "Sn 5s": {"electrons_per_atom": 1.7, "centre_eV": -7.03, "lower_mark_eV": -7.2, "upper_mark_eV": -5.4}, "Sn 5p": {"electrons_per_atom": 4.3, "centre_eV": -1.57, "lower_mark_eV": -2.5, "upper_mark_eV": -0.8}}, "states_at_the_fermi_level_per_eV_per_atom": 0.39, "mean_states_per_eV_per_atom_in_ranges_from_the_fermi_level": {"−1.5 to 0 eV": 0.76, "−0.3 to 0 eV": 0.36, "0 to 0.3 eV": 0.35, "0 to 1.5 eV": 0.89}, "shares_at_the_fermi_level_percent": {"Sr 4d": 71, "Ga 4p": 9, "Sn 5p": 4, "Ga 4s": 1, "the rest": 14}, "states_at_the_fermi_level_per_eV_per_atom_of_its_element": {"Sr 4d": 0.38, "Ga 4s": 0.022, "Ga 4p": 0.2, "Sn 5s": 0.019, "Sn 5p": 0.17}}, "ground_state": {"method": "r²SCAN", "program": "our DFT code", "energy_above_hull_meV_per_atom": 41, "magnetic_order": "ferromagnetic", "kind_of_order_is_decided_in_this_method": false}, "notes_on_the_results": {"notes": ["Within 1.5 eV of the Fermi level the density of states, per eV and atom and averaged over about 0.1 eV, is highest (1.37) at −0.65 eV. It stays above half of that from −1.48 to −0.48 eV. Within 1.5 eV of the Fermi level it is lowest (0.34) at +0.15 eV.", "The remaining notes are on the crystal's structure and ground state.", "DFT often gives a metal weak moments that the real one lacks, so this one's may not be real."]}, "run_times": {"this_property": ["Our DFT code, r²SCAN single point with density of states, 2 runs (11 atoms, 245 k-points, 1,296-point k-mesh for the density of states, spin-polarised): 2.3 to 3.7 min each on 16 vCPUs (AMD EPYC).", "Of these, the runs added for the analysis of the shells (methods run: r²SCAN) used 59 vCPU-minutes.", "Of these, the runs added for the analysis of the Fermi level (methods run: r²SCAN) used 36 vCPU-minutes.", "A calculation may also rest on runs that weren't added for it."]}}